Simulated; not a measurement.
{"formula": "Mg3MnI8", "space_group": "R-3m", "property": "refractive index and optical absorption", "method": {"name": "r²SCAN+U+rVV10 by independent particles, moved to HSE06's gap, without excitons, local fields, phonons or spin–orbit coupling", "program": "dft", "known_error": "We have no test on magnets, and in our tests on 54 other crystals with direct gaps over 1.2 eV, it missed the refractive index measured below the gap by 3% on average."}, "notes": ["In a magnet one shift for all transitions is crude, and those within an ion's own shell, which colour many such crystals, are missing. Local fields would lower the index and the absorption most for light polarised perpendicular to its layers. In our tests on four layered semiconductors, that index less the one within the layers was 0.2 to 0.6 too high, so a large birefringence may be half the real one, and a small one many times too small or of the wrong sign. If p, d or f levels of I form a band edge, spin–orbit coupling mixes them, which can brighten a weak or forbidden transition, though not one that parity forbids, and can shrink the spread between polarisations.", "Spin–orbit coupling, which is left out, narrows the band gap by an estimated 0.07 eV, and may move the onsets by as much.", "The onsets share the error of HSE06's gap. We have no test on such magnets, and in our tests on 44 magnetic insulators of 3d metals HSE06 missed the measured gap by 0.7 eV on average.", "The remaining notes are on the crystal's structure and ground state.", "In our tests on five chlorides and bromides, the gap in r²SCAN with a U was up to 1.5 eV too narrow.", "r²SCAN+U+rVV10 can choose the wrong magnetic order, or give one to a crystal that really has none."], "caution": "Some of these results are doubtful; see the notes after them.", "values": {"refractive_index_at_long_wavelengths": 2.08, "electronic_permittivity": 4.31, "refractive_index_at_589_nm": 2.14, "refractive_index_at_589_nm_by_polarisation": {"across c": 2.16, "along c": 2.11}, "birefringence_at_long_wavelengths": 0.041, "birefringence_at_589_nm": 0.049, "abbe_number": 23, "onset_of_direct_absorption_at_1_per_μm_eV": 4.21, "onset_above_band_gap_eV": 0.43, "onset_of_direct_absorption_at_10_per_μm_eV": 4.98, "direct_absorption_at_589_nm_per_μm": 0, "efficiency_of_an_ideal_solar_cell_0.5_μm_thick_by_direct_absorption_percent": 0.0}, "structure": {"cell": {"a": 8.302, "c": 20.682}, "sites": [["Mg", "9d", 0.5, 0, 0.5], ["Mn", "3b", 0, 0, 0.5], ["I", "6c", 0, 0, 0.2474], ["I", "18h", 0.1666, 0.8334, 0.5807]], "relaxed_in": "r²SCAN+U+rVV10 (U = 1.7 eV on Mn)", "starting_structure": "a calculated one from the Alexandria database"}, "ground_state": {"method": "r²SCAN+U+rVV10", "program": "dft", "energy_above_hull_meV_per_atom": 1, "magnetic_order": "antiferromagnetic"}, "notes_on_the_results": {"notes": ["Every transition is moved up by 0.47 eV, which makes the least direct gap 3.78 eV, as in HSE06. That is also its band gap.", "The transition across r²SCAN+U+rVV10's least direct gap is forbidden or nearly so: its Kane energy 2|p|²/m is under 0.01 eV. The first transition at that point whose mean Kane energy is 1 eV or more lies 1.19 eV higher.", "Direct absorption that is under 1 per μm, but can still matter in a thick piece, begins at the least direct gap of 3.78 eV.", "Some polarisation reaches 1 per μm at 4.20 eV, and at 4.40 eV all of them do, a spread of 0.19 eV. By axis, it is first reached at 4.21 eV across c and 4.23 eV along c. In between, the strongest absorption falls back to 1.5 per μm, at 4.32 eV.", "Up to 11 eV, the mean ε₂, smoothed by 0.1 eV, has a peak of 8.9 at 7.5 eV.", "The order of its spins splits polarisations that the given structure makes alike, so the spread of the onsets is unsure, and the birefringence may owe something to that order.", "The remaining notes are on the crystal's structure and ground state.", "The crystal's relaxation began in space group C2/m with 12 atoms in the primitive cell, and ended within 0.03 Å of the higher symmetry of space group R-3m.", "The spins lie 8.3 Å or more apart and hardly couple, so they would be paramagnetic at all but the lowest temperatures."]}, "run_times": {"this_property": ["HSE06 single point with band energies (24 atoms, 8 k-points, bands at 4 k-points, spin-polarised): 2.1 min on 32 vCPUs (Intel Xeon).", "PBEsol+U single point (24 atoms, 4 k-points, spin-polarised): 15 s on 4 vCPUs (Intel Xeon).", "HSE06 single point (24 atoms, 8 k-points, spin-polarised): 35 s on 32 vCPUs (Intel Xeon).", "r²SCAN+U+rVV10 single point with independent-particle optics (24 atoms, 60 k-points, 30-point k-mesh for the optics, 331 bands, k·p interpolation between the k-points, spin-polarised): 1.8 min on 16 vCPUs (AMD EPYC).", "r²SCAN+U+rVV10 single point with independent-particle optics (24 atoms, 60 k-points, 1 k-point for the optics, 67 empty bands, spin-polarised): 62 s on 16 vCPUs (AMD EPYC).", "Together these used 2.2 vCPU-hours."]}}